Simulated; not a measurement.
{"formula": "YBi2ScO6", "space_group": "R3", "property": "piezoelectric response", "method": {"name": "r²SCAN, from the Berry phases and stresses of strained cells, the Born charges and the vibrations at Γ, at 0 K", "program": "dft", "known_error": "In our tests of r²SCAN on three crystals like wurtzite, d₃₃ was 2 to 20% from the measured one, and a soft crystal's coefficients, or those whose electrons' and atoms' parts largely cancel, can be much further off."}, "notes": ["The coefficients are the independent ones of one domain, in Voigt's notation, with x along a and y in the plane of a and b. e is for a held strain, and d for a free crystal. Both change sign in the inverted crystal.", "The values leave out spin–orbit coupling.", "The remaining notes are on the crystal's structure and ground state.", "With spin–orbit coupling a gap in r²SCAN is usually too narrow, so it needn't be nearer the real one than the gap without."], "structure": {"cell": {"a": 5.905, "c": 14.752}, "sites": [["Y", "3a", 0, 0, 0], ["Bi", "3a", 0, 0, 0.2152], ["Bi", "3a", 0, 0, 0.7145], ["Sc", "3a", 0, 0, 0.5038], ["O", "9b", 0.0225, 0.4264, 0.7781], ["O", "9b", 0.0486, 0.7603, 0.6078]], "relaxed_in": "r²SCAN", "starting_structure": "a calculated one from the Alexandria database"}, "values": {"largest_longitudinal_e_C_per_m2": 4.56, "largest_longitudinal_d_pC_per_N": 111, "largest_shear_d_pC_per_N": 208, "size_of_hydrostatic_d_pC_per_N": 45.9, "largest_longitudinal_g_mV_m_per_N": 144, "largest_thickness_coupling_k2_percent": 48.1, "largest_shear_thickness_coupling_k2_percent": 54.5, "largest_clamped_film_e31f_C_per_m2": 5.29, "largest_harvesting_figure_GPa": 51.5, "e_C_per_m2": {"e11": -0.55, "e14": -0.5, "e15": -2.32, "e22": -1.8, "e31": -3.32, "e33": -2.42}, "d_pC_per_N": {"d11": -20.7, "d14": -33.5, "d15": -153, "d22": -66.8, "d31": -13.2, "d33": -19.5}, "elastic_constants_GPa": {"C11": 141, "C12": 76.3, "C13": 23.2, "C33": 92.9, "C44": 29.9, "C14": 14.4, "C15": -8.2}}, "ground_state": {"method": "r²SCAN", "program": "dft", "energy_above_hull_meV_per_atom": 65, "magnetic_order": "none"}, "notes_on_the_results": {"notes": ["The longitudinal e is largest in size along (x, y, z) = (−0.08, 0.82, 0.57), at −4.56 C/m². Of that, +0.14 comes from the electrons with the atoms held, and −4.70 from the atoms' shifts.", "A plate's most nearly longitudinal thickness vibration has a coupling k² of up to 48.1%, with the plate's normal along (x, y, z) = (−0.09, 0.70, 0.71). Along it, the static permittivity with the cell held is 28.8, and the stiffness against stretching is 83 GPa. A shear thickness vibration's k² is up to 54.5%, with the normal along (x, y, z) = (0.35, 0.93, 0.09). Its motion is along (x, y, z) = (0.87, −0.25, −0.43), with an e of 2.63 C/m² in size and a stiffness at zero field of 19.6 GPa. The static permittivity along that normal is 33.4.", "In a film that its substrate holds in the plane, the transverse coefficient e₃₁,f, which is the charge on its faces for a stretch in the plane, is up to 5.29 C/m² in size, with the film's normal along (x, y, z) = (0.78, 0.63, 0.05). With that normal, e₃₁,f is −5.29 C/m² for a stretch along (x, y, z) = (−0.63, 0.77, 0.13), against −0.15 for one across that. Of the −5.29, +0.02 comes from the electrons with the atoms held, and −5.31 from the atoms' shifts. The harvesting figure e₃₁,f²/ε is up to 51.5 GPa, with the normal along (x, y, z) = (0.79, 0.61, 0.10), where e₃₁,f is 5.26 C/m² in size and the film's relative permittivity is 60.8.", "In size, the largest longitudinal d is 111 pC/N, along (x, y, z) = (−0.09, 0.90, 0.44). The largest voltage coefficient g of a plate with electrodes on its faces, which is d over the free crystal's permittivity, both along its normal, is 144 mV m/N, along (x, y, z) = (−0.08, 0.78, 0.62). The largest shear coefficient of any cut is 208 pC/N in size, with the field along (x, y, z) = (0.41, 0.91, 0.00), and the shear in a plane that contains the field. The hydrostatic coefficient, which is the polarisation that an equal pressure on all sides gives, is 45.9 pC/N in size. For a field along the polar axis, in whichever sense gives the larger result, the least of the three principal strain coefficients is 13.2 pC/N, so the crystal swells in every direction.", "The remaining notes are on the crystal's structure and ground state.", "Without spin–orbit coupling, a wide gap in r²SCAN of an oxide of Bi is typically within about 10% of the measured edge of absorption."]}, "run_times": {"this_property": ["r²SCAN DFPT Γ-point phonons, permittivity and Born charges with their ground state (10 atoms, 4×4×4 k-mesh, further k-points of its own for the field's response): 18 s on 16 vCPUs (AMD EPYC).", "r²SCAN single point with Berry-phase polarisation, 5 runs (10 atoms, 5×5×5 k-mesh): 14 to 26 s each on 4 vCPUs, summing to 88 s.", "Together these used 11 vCPU-minutes."]}}